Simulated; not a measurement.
{"formula": "CoPt9In2", "space_group": "P4/mmm", "property": "electric field gradients and quadrupole couplings", "method": {"name": "r²SCAN", "program": "dft", "known_error": "These runs use the DFT code's usual PAW data, as the ground state did."}, "notes": ["The gradients are for atoms at rest. Vzz is the tensor's principal value of largest size. A coupling is the size of eQVzz/h, for the isotope's tabulated quadrupole moment Q (Stone, IAEA, INDC(NDS)-0833, 2021). A site's number counts its element's sites in the structure's order.", "Spin–orbit coupling is left out, which can move the gradients at and beside Pt and In. In our tests it moved some heavy elements' by next to nothing, and Bi's in Bi₂Se₃ by over half.", "The gradients are those of the magnetic state, whose order, uneven filling of the orbitals or slight distortion can give a site a gradient or an asymmetry that the structure's symmetry forbids. Where it makes a site's atoms differ, the largest is given. An NQR line leaves out the hyperfine field of that order, which would split it.", "The remaining notes are on the crystal's structure and ground state.", "r²SCAN puts the magnetic metals Cr, Fe and Co too low in energy beside many of their compounds, so one that has been made can seem unstable, most of all where that element is among its competing phases.", "r²SCAN can give a metal moments that are too large, or that the real one lacks, and can choose the wrong order."], "caution": "Some of these results are doubtful; see the notes after them.", "values": {"sites": {"Co": {"Vzz_1e21_V_per_m2": -3.5, "asymmetry": 0.0, "isotope": "59Co", "quadrupole_coupling_size_MHz": 35.6, "highest_NQR_line_MHz": 7.62}, "Pt1": {"Vzz_1e21_V_per_m2": -6.89, "asymmetry": 0.0, "Vzz_axis": "along c"}, "Pt2": {"Vzz_1e21_V_per_m2": -10.9, "asymmetry": 0.15, "Vzz_axis": "at right angles to c"}, "Pt3": {"Vzz_1e21_V_per_m2": -9.99, "asymmetry": 0.0, "Vzz_axis": "along c"}, "Pt4": {"Vzz_1e21_V_per_m2": -6.7, "asymmetry": 0.23, "Vzz_axis": "at right angles to c"}, "In": {"Vzz_1e21_V_per_m2": 0.99, "asymmetry": 0.0, "isotope": "115In", "quadrupole_coupling_size_MHz": 18.4, "highest_NQR_line_MHz": 3.07}}}, "structure": {"cell": {"a": 3.964, "c": 11.932}, "sites": [["Co", "1a", 0, 0, 0], ["Pt", "1c", 0.5, 0.5, 0], ["Pt", "2e", 0, 0.5, 0.5], ["Pt", "2h", 0.5, 0.5, 0.329], ["Pt", "4i", 0, 0.5, 0.1564], ["In", "2g", 0, 0, 0.3293]], "relaxed_in": "r²SCAN", "starting_structure": "a calculated one from the Alexandria database"}, "ground_state": {"method": "r²SCAN", "program": "dft", "energy_above_hull_meV_per_atom": 9, "magnetic_order": "ferromagnetic"}, "notes_on_the_results": {"notes": ["By Löwdin's projections in the DFT code, Pt1's d orbitals hold 8.95 electrons, and dxy + dx²−y² − (dxz + dyz)/2 − dz² is +0.07, with z along the axis of Vzz; Pt2's d orbitals hold 9.02 electrons, and dxy + dx²−y² − (dxz + dyz)/2 − dz² is +0.05, with z along the axis of Vzz; Pt3's d orbitals hold 9.04 electrons, and dxy + dx²−y² − (dxz + dyz)/2 − dz² is +0.05, with z along the axis of Vzz. These counts move charge from anions to cations, so they compare only between sites with like neighbours, and to about 0.03 electron. A positive imbalance makes Vzz more positive, but uneven p orbitals, which aren't counted, often outweigh it.", "The gradient at Pt1, Pt2, Pt3 and Pt4 is what is left of large parts that cancel.", "At Co and In, a coarser mesh of k-points may change the gradient by up to a quarter, or by 0.04 × 10²¹ V/m² where it is small.", "We haven't compared a gradient at Pt1, Pt2, Pt3 and Pt4 with measurement, so the known error doesn't cover it."]}, "run_times": {"this_property": ["r²SCAN single point with electric field gradients (12 atoms, 1,014 k-points, spin-polarised): 1.7 min on 16 vCPUs (Intel Xeon).", "r²SCAN single point with electric field gradients on a coarser k-mesh as a check (12 atoms, 486 k-points, spin-polarised): 3.1 min on 4 vCPUs (Intel Xeon).", "r²SCAN single point (12 atoms, 648 k-points, spin-polarised): 42 s on 16 vCPUs (AMD EPYC).", "Together these used 50 vCPU-minutes."]}}